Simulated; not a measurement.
{"formula": "Si2As2O7", "space_group": "P-1", "property": "orbital make-up of the electronic states", "method": {"name": "r²SCAN+rVV10, with Löwdin's projections of the states", "program": "our DFT code", "known_error": "In our tests on 61 crystals, our DFT code and VASP agreed within 0.05 eV on a centre and 1 point on a share nine times in ten, but another choice of orbitals often changes a share by 10 to 60% of itself, and typically moves a centre by 0.1 eV, or by 0.3 for an early metal's d and 0.7 for a metal's p."}, "notes": ["Our DFT code projects the states on free atoms' orbitals, made orthogonal by Löwdin's method, and our own script averages over energy, so counts and shares are approximate.", "A shell's centre is the mean energy of the middle 80% of its filled states, over all its element's atoms, and its marks are the means around their 10% and 90% points. Its count includes its share of the bonds, so a formally empty shell has one too.", "What a shell has below the lowest energy that is counted, as in the 2s bands of N, O and F, is left out, so its count can be short.", "Energies are from the valence-band top, and states are counted down to −12 eV, or −17 for As 4s. A shell may have gaps between its marks, so its centre is a mean and needn't be a level. Weight in a distant band can pull a mark far out, and the centre too.", "The shares of the highest filled and the lowest empty state are means over any states that are degenerate with them. Those within 0.3 eV can differ, since a flatter band nearby can outweigh that state.", "The rest of the states lies in shells that aren't named, such as most elements' outer s, or in no orbital, as between the atoms.", "The remaining notes are on the crystal's structure and ground state.", "The gap in r²SCAN+rVV10 is typically 20 to 30% too narrow, by our tests."], "caution": "The crystal's structure or ground state is in some doubt; see the notes after the results.", "structure": {"cell": {"a": 7.091, "b": 7.02, "c": 12.782, "alpha": 90.11, "beta": 81.1, "gamma": 87.84}, "sites": [["Si", "2i", 0.018, 0.2951, 0.1278], ["Si", "2i", 0.243, 0.158, 0.3832], ["Si", "2i", 0.3636, 0.2855, 0.5977], ["Si", "2i", 0.4081, 0.1748, 0.8114], ["As", "2i", 0.0057, 0.7516, 0.1119], ["As", "2i", 0.1946, 0.7168, 0.6342], ["As", "2i", 0.2403, 0.6908, 0.3345], ["As", "2i", 0.44, 0.247, 0.1522], ["O", "2i", 0.0706, 0.7783, 0.9743], ["O", "2i", 0.0472, 0.2867, 0.3904], ["O", "2i", 0.089, 0.5119, 0.1181], ["O", "2i", 0.1532, 0.7352, 0.7746], ["O", "2i", 0.2135, 0.4623, 0.629], ["O", "2i", 0.1997, 0.9388, 0.3601], ["O", "2i", 0.2063, 0.1648, 0.1434], ["O", "2i", 0.2421, 0.2988, 0.8873], ["O", "2i", 0.3212, 0.1719, 0.4952], ["O", "2i", 0.34, 0.1368, 0.6967], ["O", "2i", 0.4, 0.7013, 0.2117], ["O", "2i", 0.4072, 0.2465, 0.2947], ["O", "2i", 0.4455, 0.9795, 0.8716], ["O", "2i", 0.4159, 0.6448, 0.4196]], "relaxed_in": "r²SCAN+rVV10", "starting_structure": "a calculated one from the Alexandria database"}, "values": {"filled_shells": {"Si 3p": {"electrons_per_atom": 0.9, "centre_eV": -4.86, "lower_mark_eV": -8.0, "upper_mark_eV": -2.0}, "As 4s": {"electrons_per_atom": 1.4, "centre_eV": -6.37, "lower_mark_eV": -10.6, "upper_mark_eV": -0.3}, "As 4p": {"electrons_per_atom": 1.7, "centre_eV": -3.72, "lower_mark_eV": -6.6, "upper_mark_eV": -0.4}, "O 2p": {"electrons_per_atom": 5.1, "centre_eV": -3.19, "lower_mark_eV": -7.5, "upper_mark_eV": -1.0}}, "shares_within_0.3_eV_of_the_valence_band_top_percent": {"O 2p": 58, "As 4s": 20, "As 4p": 19, "Si 3p": 1, "the rest": 3}, "shares_within_0.3_eV_of_the_conduction_band_bottom_percent": {"As 4p": 61, "O 2p": 12, "Si 3p": 3, "As 4s": 1, "the rest": 22}, "shares_of_the_highest_filled_state_percent": {"O 2p": 58, "As 4s": 20, "As 4p": 18, "Si 3p": 1, "the rest": 3}, "shares_of_the_lowest_empty_state_percent": {"As 4p": 62, "O 2p": 10, "Si 3p": 2, "As 4s": 1, "the rest": 25}}, "ground_state": {"method": "r²SCAN+rVV10", "program": "our DFT code", "energy_above_hull_meV_per_atom": 56, "magnetic_order": "none"}, "notes_on_the_results": {"notes": ["The remaining notes are on the crystal's structure and ground state.", "The crystal's relaxation moved far from the starting structure."]}, "run_times": {"this_property": ["Our DFT code, r²SCAN+rVV10 single point with density of states (44 atoms, 48 k-points, 320-point k-mesh for the density of states): 8.1 min on 16 vCPUs (Intel Xeon)."]}}